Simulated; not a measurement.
{"formula": "HfVSi", "space_group": "I4/mmm", "property": "plasma frequency and Fermi velocity", "method": {"name": "r²SCAN", "program": "The DFT code and BoltzTraP2 26.3.1", "known_error": "In our tests on 28 metals, its plasma frequencies missed the measured ones by 13% in the median and were mostly too high, most of all in the magnets Fe and FeSn, at 1.7 and 2.6 times the measured."}, "notes": ["BoltzTraP2 interpolated the bands from 128 irreducible k-points. The sums over the Fermi surface are at 300 K, without spin–orbit coupling. The plasma frequency is Drude's, unscreened. All electrons are taken to have one mean free path λ, which isn't calculated. Correlations that make electrons heavier are left out.", "These are the figures of the magnetic order that is given, and can change much with that order."], "caution": "The crystal's structure or ground state is in some doubt; see the notes after the results.", "structure": {"cell": {"a": 3.665, "c": 14.221}, "sites": [["Hf", "4e", 0, 0, 0.1774], ["V", "4c", 0, 0.5, 0], ["Si", "4e", 0, 0, 0.3729]], "relaxed_in": "r²SCAN", "starting_structure": "a guess, made by putting other elements into a known structure and scaling its cell"}, "values": {"plasma_frequency_eV": 3.57, "rms_fermi_velocity_1e5_m_per_s": 4.37, "resistivity_times_mean_free_path_1e-16_ohm_m2": 17.7, "lowest_plasma_frequency_eV": 2.73, "highest_plasma_frequency_eV": 3.92, "resistivity_times_mean_free_path_along_best_axis_1e-16_ohm_m2": 15.0, "resistivity_times_mean_free_path_along_worst_axis_1e-16_ohm_m2": 27.3}, "ground_state": {"method": "r²SCAN", "program": "dft", "energy_above_hull_meV_per_atom": 18, "magnetic_order": "antiferromagnetic", "kind_of_order_is_decided_in_this_method": false}, "notes_on_the_results": {"notes": ["The plasma frequency is 3.92 eV in the ab plane and 2.73 along c, with a root mean square of 3.57. On their own k-mesh, these sums have 0.41 states per eV and atom at the Fermi level.", "The resistivity times λ is 15.0 × 10⁻¹⁶ Ω m² in the ab plane and 27.3 along c, with a harmonic mean of 17.7.", "The remaining notes are on the crystal's structure and ground state.", "The crystal lies 18 meV per atom above another structure of this formula, one from the Materials Project in space group P4/nmm.", "The magnetic order is undecided, since the lowest states are too close to rank with confidence. Only some starts reach its moments, and DFT often gives such a metal moments that the real one lacks, so this one's may not be real."]}, "run_times": {"this_property": ["r²SCAN single point with band energies, 3 runs (12 atoms, 512 k-points, spin-polarised): from 22 s (bands at 56 k-points) to 47 s (bands at 320 k-points) on 16 vCPUs (AMD EPYC), summing to 95 s.", "BoltzTraP2, band interpolation and Boltzmann transport, 2 runs (12 atoms): 5 s (16 bands, 56 irreducible k-points) and 5 s (14 bands, 128 irreducible k-points) on 4 vCPUs (AMD EPYC).", "Together these used 26 vCPU-minutes."]}}